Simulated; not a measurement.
{"what": "Decomposition of CuCl in the gas", "formula": "CuCl", "about": "The first step by which one uncharged molecule falls into two, in the gas, which competes with atomic layer deposition. Routes of several steps, chains of radicals, reactions between molecules and those on surfaces weren't searched, and any of them can be far faster. The molecule is a precursor, a co-reactant or a possible by-product of a cycle that deposits a conductor, and may never have been made. Formulas show which atoms are joined, and no multiple bonds.", "method": {"program": "Our DFT code, in Gaussian basis sets, with all electrons and scalar relativity (X2C), but for the values that are marked as in plane waves.", "search": "The learned potential OrbMol-v2 searched each species' shapes, conformers and spins. It also ranked the breaking of every bond outside a ring, and the usual eliminations, in which an atom or group moves through a ring of up to six to another that then leaves. It sought the saddles of up to six with low products. DFT followed the loss of each ligand from a metal, and what the potential found likeliest of the rest. Retro-ene steps, those that break two bonds of a ring, and most within one alkyl group weren't searched.", "structures": "The lowest few forms of each low spin, and the saddles, were relaxed in PBE0-D3(BJ), which also gave the harmonic vibrations. That used x2c-TZVPPall on C and H, and the energies' basis on other atoms.", "energies": "Single points on those structures, each with a search for lower electronic states, in x2c-TZVPPall (quadruple zeta from K on) with added diffuse functions, and with no counterpoise correction. Open shells are unrestricted, and so is a singlet where that lowers it. Each species has the spin that is lowest in ωB97M-V, which is the main method, and a saddle has the molecule's. ωB97M(2) is a double hybrid, which can fail badly for a partly filled d shell.", "CCSD(T)": "On restricted Hartree–Fock orbitals, in x2c-TZVPPall, plus MP2's change on going to x2c-QZVPPall with added diffuse functions. Hf to Hg instead have cc-pwCVTZ-PP and cc-pwCVQZ-PP, with core potentials. The valence is correlated, with any shells just under it. It isn't extrapolated to a complete basis.", "ωB97M-V in PySCF": "A repeat in a second code, PySCF, on the same structures, in def2-TZVPPD, which has core potentials beyond Kr and otherwise no relativity.", "plane_waves": "Four functionals that are used on metals' surfaces are shown for comparison, and enter no rate. They are PAW single points on the same structures and spins, with 10 Å or more between periodic images, and cutoffs centred on 510 or 570 eV. RPBE has no dispersion, and optB88-vdW is close kin to rev-vdW-DF2, so their agreement shows little.", "thermal_terms": "An ideal gas of rigid rotors with unscaled harmonic vibrations, in one conformer. The entropy of modes under about 100 cm⁻¹ is damped by Grimme's formula. All the methods share these terms, and the spin–orbit shift.", "charges_and_bond_orders": "Intrinsic charges come from our DFT code's own form of intrinsic atomic orbitals, and bond orders are Wiberg–Mayer indices in similar orbitals.", "rates": "A channel with a saddle has transition-state theory's rate, with no tunnelling. One without is a rough ceiling, as no path was calculated: the equilibrium constant, times the rate at which its products would rejoin at every collision of hard spheres 5 Å across. That ceiling and kT/h cap every channel. A barrier to rejoining, a change of spin or the need to line up can make the real rate lower by powers of ten. Each is then slowed to 100 Pa of N2 by Lindemann and Hinshelwood's formula, with strong collisions and harmonic states. They're forward rates alone, and an error of 10 kJ/mol changes one 8-fold at 300 °C. The shared entropies' error can be tenfold too, and isn't in the spread."}, "check_against_measurements": "On 30 measured transition metals' bond enthalpies (nearly all to F, Cl or methyl, and none of them to Zr or Hf), ωB97M-V is off by a mean of 18 kJ/mol (4.8%), and passes the marks that were set beforehand. On 19 measured enthalpies of splitting dimers (halides of Li, Na, K, Al, Ga, In, Sn and Fe, and Al2Me6), ωB97M-V is off by a mean of 5 kJ/mol (3.1%), and passes the marks that were set beforehand. Its cases on iron's chlorides hadn't all given a value. Against 5 measured rates of silanes' and aluminium alkyls' eliminations at high pressure, the rates were off by a mean factor of 18.1 in ωB97M-V, 19.8 in PBE0-D3(BJ) and 86.0 in r²SCAN-D4. As free-energy barriers, in ωB97M-V, 8 differences between them of over 0.2 eV (0.68 on average) were 29% off, and 100% had the right sign. So ωB97M-V missed our pass mark (tenfold, with differences under 50% off and 85% right in sign). No transition metal's rate was checked, nor the slowing at low pressure.", "searched": {"starts_of_the_molecule": 14, "channels_ranked_by_the_learned_potential": 1, "saddles_sought": 0, "saddles_that_it_found": 0}, "doubts": ["Some of these results are doubtful; see the notes after them."], "channels": [{"reaction": "CuCl → Cu + Cl", "how": "a ligand leaves the metal", "products_less_the_molecule": {"enthalpy_at_298_K_kJ_per_mol": {"ωB97M-V": 374.9, "PBE0-D3(BJ)": 357.9, "r²SCAN-D4": 372.9, "ωB97M(2)": 366.8, "CCSD(T)": 363.9, "ωB97M-V in PySCF": 370.5}, "agreement": "They agree on its sign, and span 17 kJ/mol, or 5% of ωB97M-V's.", "the_same_in_plane_waves": {"rev-vdW-DF2": 361.9, "r²SCAN+rVV10": 375.5, "optB88-vdW": 356.8, "RPBE": 344.1}, "spin–orbit_shift_within_those_kJ_per_mol (only degenerate radicals' and atoms' first-order lowering)": -3.7, "PBE0-D3(BJ)_entropy_at_298_K_and_1_bar_J_per_mol_K": 94}, "ceiling_on_the_forward_rate_at_300_°C": {"log10_per_s_in_100_Pa_of_N2": {"ωB97M-V": -27.0, "PBE0-D3(BJ)": -25.5, "r²SCAN-D4": -26.8, "ωB97M(2)": -26.3, "CCSD(T)": -26.0}, "in_ωB97M-V": {"at_high_pressure": {"log10_per_s": -19.3, "Arrhenius_energy_kJ_per_mol": 374, "log10_of_the_prefactor_per_s": 14.8}, "log10_of_the_share_of_10_Pa_of_this_reactant_that_this_step_alone_would_split_at_equilibrium": -12.6}}}], "oligomers": {"Cu2Cl2 → 2 CuCl": {"enthalpy_at_298_K_kJ_per_mol": {"ωB97M-V": 207.2, "PBE0-D3(BJ)": 208.7, "r²SCAN-D4": 226.5, "ωB97M(2)": 224.7, "CCSD(T)": 222.9, "ωB97M-V in PySCF": 212.4}, "agreement": "They agree on its sign, and span 19 kJ/mol, or 9% of ωB97M-V's.", "the_same_in_plane_waves": {"rev-vdW-DF2": 191.8, "r²SCAN+rVV10": 228.2, "optB88-vdW": 190.8, "RPBE": 161.5}, "PBE0-D3(BJ)_entropy_at_298_K_and_1_bar_J_per_mol_K": 139}, "Cu3Cl3 → 3 CuCl": {"enthalpy_at_298_K_kJ_per_mol": {"ωB97M-V": 520.1, "PBE0-D3(BJ)": 536.5, "r²SCAN-D4": 599.7, "ωB97M(2)": 585.4, "CCSD(T)": 578.5, "ωB97M-V in PySCF": 510.5}, "agreement": "They agree on its sign, and span 89 kJ/mol, or 17% of ωB97M-V's.", "the_same_in_plane_waves": {"rev-vdW-DF2": 528.5, "r²SCAN+rVV10": 606.3, "optB88-vdW": 526.2, "RPBE": 461.0}, "PBE0-D3(BJ)_entropy_at_298_K_and_1_bar_J_per_mol_K": 306}, "Cu4Cl4 → 4 CuCl": {"enthalpy_at_298_K_kJ_per_mol": {"ωB97M-V": 724.7, "PBE0-D3(BJ)": 752.3, "r²SCAN-D4": 839.2, "ωB97M(2)": 822.2, "ωB97M-V in PySCF": 709.0}, "agreement": "They agree on its sign, and span 130 kJ/mol, or 18% of ωB97M-V's.", "the_same_in_plane_waves": {"rev-vdW-DF2": 741.4, "r²SCAN+rVV10": 848.0, "optB88-vdW": 739.8, "RPBE": 643.9}, "PBE0-D3(BJ)_entropy_at_298_K_and_1_bar_J_per_mol_K": 455}, "log10_of_the_share_of_formula_units_that_are_single_in_10_Pa": {"100 °C": {"ωB97M-V": -17.0, "PBE0-D3(BJ)": -17.9, "r²SCAN-D4": -21.0, "ωB97M(2)": -20.4}, "200 °C": {"ωB97M-V": -11.6, "PBE0-D3(BJ)": -12.3, "r²SCAN-D4": -14.7, "ωB97M(2)": -14.2}, "300 °C": {"ωB97M-V": -8.2, "PBE0-D3(BJ)": -8.8, "r²SCAN-D4": -10.7, "ωB97M(2)": -10.3}, "400 °C": {"ωB97M-V": -5.9, "PBE0-D3(BJ)": -6.3, "r²SCAN-D4": -7.9, "ωB97M(2)": -7.6}}}, "these_channels_together": {"conditions": "10 Pa of the vapour in 100 Pa of N2. The vapour is then mostly oligomers, whose own channels weren't calculated, so this is only the route through the few single molecules, and not the vapour's rate.", "fastest_of_them_at_300_°C": "the same in every method", "log10_of_the_ceiling_on_the_forward_rate_by_way_of_single_molecules_per_s": {"100 °C": {"ωB97M-V": -62.0, "PBE0-D3(BJ)": -60.6, "r²SCAN-D4": -65.8, "ωB97M(2)": -64.3}, "200 °C": {"ωB97M-V": -45.8, "PBE0-D3(BJ)": -44.6, "r²SCAN-D4": -48.6, "ωB97M(2)": -47.5}, "300 °C": {"ωB97M-V": -35.3, "PBE0-D3(BJ)": -34.2, "r²SCAN-D4": -37.5, "ωB97M(2)": -36.6}, "400 °C": {"ωB97M-V": -27.9, "PBE0-D3(BJ)": -27.0, "r²SCAN-D4": -29.8, "ωB97M(2)": -29.0}}, "spread_across_methods_in_powers_of_ten": {"100 °C": 5.3, "200 °C": 4.1, "300 °C": 3.3, "400 °C": 2.8}, "°C_at_which_the_ceiling_on_the_forward_rate_by_way_of_single_molecules_reaches_0.01_per_s": {"ωB97M-V": "over 800", "PBE0-D3(BJ)": "over 800", "r²SCAN-D4": "over 800", "ωB97M(2)": "over 800"}, "°C_at_which_CuCl → Cu + Cl_alone_would_split_1%_of_10_Pa_of_its_reactant_at_equilibrium": {"ωB97M-V": "over 800", "PBE0-D3(BJ)": "over 800", "r²SCAN-D4": "over 800", "ωB97M(2)": "over 800"}}, "species": [{"species": "CuCl", "spin_in_ωB97M-V": "singlet", "spins_relaxed_in_DFT": ["singlet", "triplet"], "in_PBE0-D3(BJ)": {"ligands": [{"ligand": "Cl", "count": 1, "distances_Å": {"Cu–Cl": [2.05]}, "summed_bond_order": 0.71, "intrinsic_charge_e": -0.6}], "centre's_charge_e": {"intrinsic": 0.6, "Bader": 0.56}, "dipole_moment_D": 4.89, "highest_filled_level_eV": -7.52, "orbital_gap_eV": 4.52, "zero_point_energy_kJ_per_mol": 2.5, "entropy_at_298_K_J_per_mol_K": 237, "atoms_Å": "Cu 0.000 0.000 0.000; Cl -1.303 1.401 -0.735"}}, {"species": "Cu2Cl2", "spin_in_ωB97M-V": "singlet", "spins_relaxed_in_DFT": ["singlet", "quintet"], "in_PBE0-D3(BJ)": {"ligands": [{"ligand": "Cl, bridging", "count": 2, "distances_Å": {"Cu–Cl": [2.231, 2.232]}, "summed_bond_order": 0.7, "intrinsic_charge_e": -0.6}], "distances_from_the_first_centre_to_the_others_Å": [2.358], "first_centre's_charge_e": {"intrinsic": 0.6, "Bader": 0.58}, "atoms_Å": "Cu 0.000 0.000 0.000; Cl -1.549 -1.598 0.176; Cu 0.509 -2.142 0.845; Cl 2.060 -0.547 0.666"}}, {"species": "Cu3Cl3", "spin_in_ωB97M-V": "singlet", "spins_relaxed_in_DFT": ["singlet", "septet"], "in_PBE0-D3(BJ)": {"ligands": [{"ligand": "Cl, bridging", "count": 3, "distances_Å": {"Cu–Cl": [2.153, 2.154]}, "summed_bond_order": 0.74, "intrinsic_charge_e": -0.53}], "distances_from_the_first_centre_to_the_others_Å": [2.575, 2.572], "first_centre's_charge_e": {"intrinsic": 0.53, "Bader": 0.54}, "atoms_Å": "Cu 0.000 0.000 0.000; Cl 1.176 -1.200 1.347; Cu -0.547 -2.379 0.819; Cl -2.389 -3.154 0.016; Cu -2.143 -1.176 -0.800; Cl -1.479 0.800 -1.345"}}, {"species": "Cu4Cl4", "spin_in_ωB97M-V": "singlet", "spins_relaxed_in_DFT": ["singlet", "nonet"], "in_PBE0-D3(BJ)": {"ligands": [{"ligand": "Cl, bridging", "count": 4, "distances_Å": {"Cu–Cl": [2.131, 2.131]}, "summed_bond_order": 0.76, "intrinsic_charge_e": -0.52}], "distances_from_the_first_centre_to_the_others_Å": [2.7, 3.819, 2.701], "first_centre's_charge_e": {"intrinsic": 0.52, "Bader": 0.53}, "atoms_Å": "Cu 0.000 0.000 0.000; Cl -1.431 0.504 1.496; Cu -2.359 -1.180 0.578; Cl -3.337 -2.877 -0.260; Cu -2.640 -1.886 -2.013; Cl -2.007 -0.947 -3.818; Cu -0.280 -0.706 -2.592; Cl 1.499 -0.457 -1.444"}}, {"species": "Cu", "spin_in_ωB97M-V": "doublet", "spins_relaxed_in_DFT": ["doublet"]}, {"species": "Cl", "spin_in_ωB97M-V": "doublet"}], "relaxed_again_in_plane_waves": {"method": "From the same search, relaxed in rev-vdW-DF2 with the spin held, and with vibrations by finite differences. Its entropy is harmonic, at 1 bar, with softer modes raised to 50 cm⁻¹.", "species": [{"species": "CuCl", "in_rev-vdW-DF2": {"spin": "singlet", "entropy_at_298_K_J_per_mol_K": 237, "wavenumbers_cm⁻¹_(imaginary_as_negative)": "416"}}, {"species": "Cu2Cl2", "in_rev-vdW-DF2": {"spin": "singlet", "entropy_at_298_K_J_per_mol_K": 337, "wavenumbers_cm⁻¹_(imaginary_as_negative)": "91 158 185 189 304 329"}}, {"species": "Cu3Cl3", "in_rev-vdW-DF2": {"spin": "singlet", "entropy_at_298_K_J_per_mol_K": 412, "wavenumbers_cm⁻¹_(imaginary_as_negative)": "84 84 113 120 120 177 223 224 308 314 387 387"}}, {"species": "Cu4Cl4", "in_rev-vdW-DF2": {"spin": "singlet", "entropy_at_298_K_J_per_mol_K": 513, "wavenumbers_cm⁻¹_(imaginary_as_negative)": "31 49 69 74 94 94 111 112 114 115 242 259 259 312 337 390 391 413"}}]}, "notes_on_the_results": {"doubts": ["The splitting of Cu2Cl2 or Cu3Cl3 or Cu4Cl4 isn't counted as decomposition. In ωB97M-V, under 0.1% of the formula units in 10 Pa are single CuCl at 100 °C, and under 0.1% at 400 °C. The total lacks their reactions with each other, and the oligomers' own channels.", "ωB97M-V's energy to split Cu3Cl3 is 58 kJ/mol below CCSD(T)'s 586 (both electronic), so the main value is unsure.", "CCSD(T)'s energy to split Cu4Cl4 isn't given, as its runs in the two bases took unlike reference determinants, or differ too much to be combined.", "Our DFT code warned of Cu in CCSD(T) (reference not lowest), so that method's value is less sure."]}, "run_times": ["search over shapes, conformers and spins, with the learned potential OrbMol-v2, 4 runs (2 to 8 atoms): 16 to 62 s each on 4 vCPUs (AMD EPYC, Intel Xeon).", "rev-vdW-DF2 relaxations and vibrations in plane waves, in our DFT code, 4 runs (2 to 8 atoms): 189 to 1,665 s each on 8 vCPUs (AMD EPYC).", "single points in four functionals in plane waves, in our DFT code, 10 runs (1 to 8 atoms): 49 to 276 s each on 8 vCPUs (AMD EPYC).", "PBE0-D3(BJ) relaxations and vibrations, in our DFT code, 3 runs (1 to 2 atoms): 5 to 35 s each on 4 vCPUs (AMD EPYC).", "single points in four functionals, with PBE0's charges and bond orders, in our DFT code, 5 runs (1 to 6 atoms): 4 to 112 s each on 4 vCPUs (AMD EPYC).", "survey of the ways to fall apart, with the learned potential OrbMol-v2 (2 atoms): 13 s on 4 vCPUs (AMD EPYC).", "CCSD(T) in a triple-zeta basis, and MP2 in a quadruple-zeta one, in our DFT code, 4 runs (1 to 2 atoms): 3 to 20 s each on 4 vCPUs (AMD EPYC, Intel Xeon).", "PBE0-D3(BJ) relaxations and vibrations, in our DFT code (4 atoms): 95 s on 8 vCPUs (AMD EPYC).", "CCSD(T) in a triple-zeta basis, and MP2 in a quadruple-zeta one, in our DFT code (4 atoms): 38 s on 8 vCPUs (AMD EPYC).", "PBE0-D3(BJ) relaxations and vibrations, in our DFT code, 2 runs (6 to 8 atoms): 460 to 906 s each on 16 vCPUs (AMD EPYC).", "CCSD(T) in a triple-zeta basis, and MP2 in a quadruple-zeta one, in our DFT code (6 atoms): 168 s on 16 vCPUs (AMD EPYC).", "single points in four functionals, with PBE0's charges and bond orders, in our DFT code (8 atoms): 152 s on 8 vCPUs (AMD EPYC).", "CCSD(T) in a triple-zeta basis, and MP2 in a quadruple-zeta one, in our DFT code (8 atoms): 25 s on one H200."]}